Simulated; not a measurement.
{"film": "amorphous Ga₂O₃", "defect": "one added H", "method": "Plane-wave PAW DFT in VASP 6.6.1, with the potentials In_d, Ga_d_GW, Zn, O and H, at 450 eV, in a periodic amorphous cell of about 72 metal atoms, made self-consistent at the one k-point (¼, ¼, ¼). Each run begins with a rough one in PBEsol, which in a charged cell gives a BRMIX warning, as it starts from neutral atoms. Every run is a single point at a structure that r²SCAN relaxed in our DFT code, in a cell that a learned potential had quenched. A defect's structure is a minimum from a search about one site. It needn't be the lowest there, nor its charge the stable one. The cell has one defect for about 100 O, and a uniform background cancels any charge. Its O are matched to the perfect film's by the least movement, which also names any vacant site, and a distance from the defect is from the nearest of that site and its H. r²SCAN and LAK are meta-GGAs, and HSE06 is a screened hybrid. A quadrupole coupling, as NMR sees it, is C_Q = eQV_zz/h, where V_zz is the largest principal value in size of the electric field gradient at the nucleus, with the atoms at rest and no spin. η is that tensor's asymmetry, from 0 to 1, and near 1 the sign of C_Q means little. Q is 2.85783 for ²H, −25.58 for ¹⁷O, 772 for ¹¹⁵In, 107 for ⁷¹Ga and 122 for ⁶⁷Zn, in mb (Pyykkö, Mol. Phys. 116, 1328, 2018), the last good to 8%. The cores are frozen, so their polarisation is left out. The atoms described are any H, any hydroxyl's O, the nearest metal to any H on metal and, where electrons are trapped, the nearby metal or pair of metals whose spheres gain most s electrons in r²SCAN. Beside an H, those must also match the metals that hold the electrons in our DFT code. If that leaves no O or no metal, the most changed one is added, which is that within 4 Å whose 1s level the defect moves most, up or down. In, Ga and Zn count as bonded to O within 2.65, 2.35 and 2.5 Å, and to H within 2.45, 2.2 and 2.25, and H to O within 1.3.", "film's_making": "The film is modelled by 8 cubic, periodic and stoichiometric cells of 180 atoms, with no surface and no hydrogen of their own. A learned potential cooled each from a melt, at 10 K/ps from 1,900 to 700 K, at no pressure. r²SCAN relaxed the cells to zero pressure, though a cube keeps a shear stress of about 1 GPa, and aged them: it put a vacancy (neutral, and +2) or a proton at each O, or a hydride beside each metal atom, relaxed, undid that and relaxed again, and kept any form that was over 0.04 eV lower with no O–O or metal–metal bond. A wider search can still find lower ones. A sputtered or ALD film isn't made so, and its structure may differ.", "known_errors": "Against PySCF's r²SCAN with all electrons in 11 small molecules, the gradients at In, Ga and Zn were on average 10 to 12% too small with the usual potentials, and 2 to 4% with semicore ones, which free the next s and p shells. With either they were about 4% too small at O, and 3% too large at H. In four cells of amorphous InGaZnO₄, semicore potentials raised In's by 10%, Ga's by 9% and Zn's by 4%. No value here is corrected for that. In five defects' cells with the usual potentials, a cutoff of 600 eV or four k-points moved an element's in r²SCAN by under 1% on average. No larger cell was tried, and no second code has repeated a film.", "lab_check": "Against seven measured couplings of Zn, Ga and O in crystalline oxides and hydroxides, r²SCAN's median miss was 20%, which misses our bar of 15%, LAK's 20% and HSE06's 18%. r²SCAN's were 20 to 26% too small at three Ga, 43% at the one Zn, and up to 17% too large at three O. With semicore potentials, which we tried afterwards, its median miss was 18%. We found none at In or H, or in a film.", "series": "Quadrupole couplings: added H atoms in amorphous Ga₂O₃", "cell": {"name": "cell 2, site 114", "atoms_with_no_defect": "Ga72 O108", "side_Å": 12.88, "film's_density_g/cm³": 5.26}, "charge": "+1", "hydrogen_is": "a hydroxyl", "atoms_within_4_Å_of_the_defect_or_described_below,_by_their_numbers_in_this_cell,_xyz_in_Å": "H 180: 0.00 0.00 0.00; O 76: -0.25 -0.49 0.80; O 165: -1.76 -0.29 -1.36; O 157: 0.82 0.25 -2.10; Ga 63: -1.99 -1.17 0.24; Ga 15: 1.33 -1.19 1.50; O 171: 2.48 0.00 0.48; Ga 57: 0.42 2.00 -1.86; Ga 37: -0.44 -1.10 -2.58; O 98: -0.50 -2.51 -1.41; O 159: -1.33 2.28 -1.57; O 135: 1.60 2.68 -0.55; Ga 28: 2.47 1.83 0.89; O 129: -3.05 -0.10 1.44; O 112: 1.79 -2.83 0.52; O 121: 1.61 -0.23 3.15; O 175: 1.35 2.42 2.24; Ga 47: -3.01 0.93 -1.92; O 137: -2.10 -2.69 1.42; Ga 56: 0.82 -3.61 -0.85; O 114: 0.70 -2.58 2.79; Ga 41: 0.58 1.37 3.69; Ga 42: 3.90 -0.66 -0.51", "nuclei": [{"nucleus": "²H of atom 180", "is": "a hydroxyl's H", "neighbours_(and_how_many_O_each_metal_has)": "nearest O at 0.970 and 2.25 Å; its O has Ga at 1.86 Å (5 O), Ga at 1.95 Å (5 O)", "C_Q_MHz": {"r²SCAN": 0.284, "LAK": 0.284, "HSE06": 0.285}, "η": {"r²SCAN": 0.08, "LAK": 0.08, "HSE06": 0.07}}, {"nucleus": "¹⁷O of atom 76", "is": "a hydroxyl's O", "neighbours_(and_how_many_O_each_metal_has)": "Ga at 1.86 Å (5 O), Ga at 1.95 Å (5 O); H at 0.970 Å", "from_the_defect_Å": 0.97, "in_the_perfect_film": "Ga at 1.78 Å (5 O), Ga at 1.78 Å (4 O)", "moved_from_there_Å": 0.4, "in_the_perfect_film_in_r²SCAN": {"C_Q_MHz": 4.85, "η": 0.78}, "C_Q_MHz": {"r²SCAN": 6.76, "LAK": 6.55, "HSE06": 6.91}, "η": {"r²SCAN": 0.85, "LAK": 0.97, "HSE06": 0.8}}, {"nucleus": "⁷¹Ga of atom 15", "is": "the most changed metal within 4 Å", "neighbours": "O at 1.86, 1.93, 1.95, 1.96 and 2.00 Å; nearest metal Ga at 2.81 Å", "from_the_defect_Å": 2.33, "in_the_perfect_film": "O at 1.78, 1.95, 1.97, 2.00 and 2.06 Å; nearest metal Ga at 2.86 Å", "moved_from_there_Å": 0.1, "in_the_perfect_film_in_r²SCAN": {"C_Q_MHz": -12.2, "η": 0.14}, "C_Q_MHz": {"r²SCAN": 9.4, "LAK": 9.5, "HSE06": 9.6}, "η": {"r²SCAN": 0.53, "LAK": 0.53, "HSE06": 0.52}}], "other_atoms_within_4_Å": {"columns": "the atom (and its neighbours), its distance from the defect in Å, C_Q in MHz in the perfect film in r²SCAN, the same here in r²SCAN, LAK and HSE06, and η here in r²SCAN", "rows": ["O 165 (Ga3) 2.25 6.96 6.52 6.17 6.65 0.20", "O 157 (Ga3) 2.26 4.28 3.61 3.30 3.81 0.60", "Ga 63 (5 O, was 4 O) 2.32 24.4 -22.1 -22.4 -23.0 0.57", "O 171 (Ga3) 2.53 6.82 6.68 6.30 6.86 0.23", "Ga 57 (4 O) 2.77 14.1 13.6 13.6 14.2 0.82", "Ga 37 (5 O) 2.84 14.8 -11.8 -12.0 -12.2 0.66", "O 98 (Ga3) 2.92 4.31 3.85 3.58 4.00 0.19", "O 159 (Ga3) 3.07 5.74 5.73 5.33 5.92 0.17", "O 135 (Ga3) 3.17 5.60 5.65 5.26 5.87 0.21", "Ga 28 (4 O) 3.20 10.0 10.5 10.5 10.9 0.50", "O 129 (Ga3) 3.38 5.71 5.96 5.53 6.18 0.17", "O 112 (Ga3) 3.39 3.81 -3.97 -3.79 -4.07 0.95", "O 121 (Ga3) 3.54 6.02 6.35 6.05 6.50 0.37", "O 175 (Ga3) 3.56 5.18 5.19 4.79 5.41 0.15", "Ga 47 (5 O) 3.69 15.4 16.9 17.2 17.4 0.07", "O 137 (Ga3) 3.69 5.11 4.78 4.58 4.89 0.42", "Ga 56 (4 O) 3.80 19.5 19.9 19.8 20.6 0.88", "O 114 (Ga4) 3.86 -3.24 -3.08 -2.92 -3.21 0.79", "Ga 41 (5 O) 3.98 22.7 18.2 18.3 18.7 0.81", "Ga 42 (4 O) 3.99 16.1 15.5 15.6 15.9 0.31"]}, "run_times": ["r²SCAN ground state, with core levels and field gradients, in VASP, 2 runs (180 to 181 atoms): 594 to 606 s each on 16 vCPUs (AMD EPYC, Intel Xeon).", "LAK ground state, with core levels and field gradients, in VASP (181 atoms): 872 s on 16 vCPUs (AMD EPYC).", "HSE06 ground state, with core levels and field gradients, in VASP (181 atoms): 2,578 s on 16 vCPUs (Intel Xeon)."]}